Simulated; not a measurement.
{"formula": "C16H16N2O10Zn", "space_group": "P1", "property": "spin–orbit splittings at the band edges", "method": {"name": "r²SCAN with spin–orbit coupling", "program": "dft", "known_error": "In our tests on 11 semiconductors with no atom heavier than tellurium, r²SCAN's split-off energies were typically 5% under the measured ones (in Carrier and Wei, arXiv:cond-mat/0403409), while its gaps are usually too narrow, and its spin splittings have had only one test against measurement (Sakano et al., arXiv:1205.3005)."}, "notes": ["The bands, and so the gap, were made self-consistent with spin–orbit coupling, with no atom moved.", "Coordinates of k are in the reciprocal axes of the conventional cell.", "The remaining notes are on the crystal's structure and ground state.", "The gap in r²SCAN+rVV10 is typically 20 to 30% too narrow, by our tests."], "structure": {"cell": {"a": 6.741, "b": 7.72, "c": 8.328, "alpha": 104.23, "beta": 93.31, "gamma": 101.32}, "sites": [["N", "1a", -0.0074, -0.0026, -0.0053], ["N", "1a", 0.3099, 0.2942, 0.6611], ["H", "1a", 0.1369, 0.3373, 0.4666], ["H", "1a", 0.2247, 0.216, 0.1193], ["H", "1a", 0.3117, 0.9014, 0.7619], ["H", "1a", 0.2865, 0.5647, 0.7504], ["H", "1a", 0.4383, 1.0113, 0.1988], ["H", "1a", 0.4726, 0.2395, 0.8538], ["H", "1a", 0.5165, 0.5106, 0.8227], ["H", "1a", 0.6167, 0.9165, 0.5047], ["H", "1a", 0.6778, 0.0407, 0.3855], ["H", "1a", 0.7496, 0.0439, 0.8569], ["H", "1a", 0.7708, 0.7724, 0.869], ["H", "1a", 0.7503, 0.2465, 0.6227], ["H", "1a", 0.8795, 0.4412, 0.6358], ["H", "1a", 0.9679, 0.2241, 0.9039], ["H", "1a", 0.9605, 0.5505, 0.9451], ["H", "1a", 0.976, 0.0059, 0.357], ["Zn", "1a", 0.6516, 0.5299, 0.2674], ["C", "1a", 0.0234, 0.7298, 0.4905], ["C", "1a", 0.0247, 0.6961, -0.0135], ["C", "1a", 0.0838, 0.052, 0.4673], ["C", "1a", 0.1305, 0.929, 0.5522], ["C", "1a", 0.173, 0.2349, 0.5245], ["C", "1a", 0.1762, 0.068, 0.0852], ["C", "1a", 0.2161, 0.7645, 0.0766], ["C", "1a", 0.2698, 0.9945, 0.6945], ["C", "1a", 0.2918, 0.9532, 0.1259], ["C", "1a", 0.3362, 0.6326, 0.1186], ["C", "1a", 0.3598, 0.1783, 0.7462], ["C", "1a", 0.4053, 0.4893, 0.7158], ["C", "1a", 0.5116, 0.5645, 0.5817], ["C", "1a", 0.7878, 0.2244, 0.1073], ["C", "1a", 0.8726, 0.1227, 0.9536], ["C", "1a", 0.9161, 0.8155, 0.9454], ["O", "1a", 0.047, 0.6253, 0.578], ["O", "1a", 0.2516, 0.4687, 0.0867], ["O", "1a", 0.5055, 0.4528, 0.4405], ["O", "1a", 0.5201, 0.7029, 0.183], ["O", "1a", 0.5927, 0.7302, 0.6241], ["O", "1a", 0.616, 0.0363, 0.4866], ["O", "1a", 0.6866, 0.338, 0.0755], ["O", "1a", 0.8201, 0.1941, 0.2439], ["O", "1a", 0.8188, 0.3617, 0.7025], ["O", "1a", 0.916, 0.6907, 0.3506]], "relaxed_in": "r²SCAN+rVV10", "starting_structure": "a measured one from the Crystallography Open Database"}, "values": {"r²SCAN_gap_without_the_coupling_eV": 2.9, "r²SCAN_gap_with_the_coupling_eV": 2.9, "valence_top_at": "near k = (0.29, 0.02, 0.08)", "conduction_bottom_at": "zone-boundary point k = (0.5, 0, 0)", "valence_spin_splitting_meV": 0, "conduction_spin_splitting_meV": 0, "conduction_spin_splitting_coefficient_α_eV_Å": "under 0.05"}, "ground_state": {"method": "r²SCAN+rVV10", "program": "dft", "energy_above_hull_meV_per_atom": 187, "magnetic_order": "none"}, "notes_on_the_results": {"notes": ["Without the coupling, neither edge is a threefold level that lies clear of the other bands, so no split-off energy is given.", "Spins at the valence edge: the band's two branches lie within 1 meV of each other. The edge is a valley away from the k-points at which time reversal makes them meet, so it has no linear coefficient.", "Spins at the conduction edge: the band's two branches lie within 1 meV of each other. Near the zone-boundary point k = (0.5, 0, 0) they have no splitting that is linear in k, or one with a coefficient under 0.05 eV Å."]}, "run_times": {"this_property": ["r²SCAN single point, 2 runs (45 atoms): 14 s (30 k-points) and 26 s (96 k-points) on 16 vCPUs (AMD EPYC).", "r²SCAN single point with band energies, 3 runs (45 atoms, 30 k-points): from 16 s (bands at 15 k-points) to 40 s (bands at 105 k-points) on 16 vCPUs (AMD EPYC), summing to 78 s.", "r²SCAN+SOC single point with band energies (45 atoms, 30 k-points, with a search for the band edges over many further k-points): 1.8 min on 16 vCPUs (AMD EPYC).", "Together these used 61 vCPU-minutes."]}}